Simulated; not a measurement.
{"material": "Fm-3m LaBi(100) on P-42₁c Pd₄S(001)", "family": "joints between two conductors", "design": {"substrate": "Pd4S", "film": "LaBi", "fit": 1}, "method": "One abrupt interface between two stoichiometric slabs in vacuum, at 0 K, with the film strained to the substrate. Indices are on the axes of each space group's standard setting. Each crystal was relaxed beforehand in r²SCAN+rVV10 in VASP. The learned potential PET-MAD ranked its faces and endings, and with D3 chose the arrangement, and but for magnetic metals and some other magnets set the film's thinning and inner displacements and each slab's far face, which DFT holds as they are. r²SCAN+rVV10 in our DFT code (PAW, 480 eV, dipole correction) relaxed up to 6 Å on each side of the interface, and the same atoms of each slab alone, for up to three pairs of endings. The values are those of the pair with the highest work of separation less the cost of its two cuts, which is the potential's less what the bare slabs gain in DFT.", "check_against_measurements": {"summary": "The works were compared with published values for 30 pairs. The 6 pairs of solid elements, whose values rest on estimated surface energies, were 0.27 J/m² off (root mean square), but the 24 of a metal on a carbide, nitride or boride, mostly measured as liquid drops and then raised by 28% (the median by which the solid metals' calculated surface energies exceed their liquids' measured surface tensions), were 1.3 J/m² too high on average, and their differences hardly beat predicting none (1.15 against 1.26 J/m²). The work functions of 41 faces, nearly all of elements, were 0.31 eV off, and 0.11 eV too low on average. Works between other compounds, and the distance, are unchecked. About a fifth of the library was added after this comparison: most of its magnets, ordered alloys and semimetals, every crystal of over 24 atoms, and those with Pr, Nd or a noble gas.", "properties": {"work of separation": {"bar": "missed, with an error in a change of 1.18 J/m², against a bar of 0.45 and 1.44 for predicting no change", "least_change_taken_as_resolved": "1.45 J/m²"}, "contact potential": {"bar": "missed, with an error in a change of 0.41 eV, against a bar of 0.30 and 0.82 for predicting no change", "least_change_taken_as_resolved": "0.45 eV"}}}, "warnings": ["Nothing tests how far the two crystals would react in time, or whether this interface could be grown. Other faces, endings or oxygen contents can give very different values."], "caution": "Some of these results are doubtful; see the notes after them.", "substrate": {"formula": "Pd4S", "space_group": "P-42_1c", "lattice_lengths_A": [5.136, 5.136, 5.599], "face": "(001)", "cells_in_the_ending": 1, "outer_planes_before_relaxing": "Pd₂, Pd₂ at 1.0 Å, S at 1.9 Å, Pd₂ at 2.8 Å", "on_the_relaxed_bare_face": "each element's outermost atom lies at a depth of 0.0 Å for Pd and 1.6 Å for S", "bare_work_function_eV": 4.75}, "film": {"formula": "LaBi", "space_group": "Fm-3m", "lattice_lengths_A": [6.63, 6.63, 6.63], "face": "(100)", "cells_in_the_ending": 1, "outer_planes_before_relaxing": "LaBi, LaBi at 3.3 Å", "on_the_relaxed_bare_face": "each element's outermost atom lies at a depth of 0.0 Å for Bi and 0.2 Å for La", "note": "The lattice lengths are the unstrained crystal's, and the bare levels the strained film's.", "bare_work_function_eV": 3.79}, "fit": "5 cells of LaBi(100) on 4 of Pd₄S(001), with [031] along [100], in 105.5 Å² and 140 atoms; the film is strained by −2.0% and −2.0% in the plane and +0.5% along its normal", "values": {"work_of_separation_J_per_m2": 2.29, "shortest_distance_across_A": 2.54, "contact_potential_eV": -0.96}, "standard_errors": {}, "definitions": {"work_of_separation_J_per_m2": "The energy to part the interface into two relaxed slabs, with the film still strained.", "shortest_distance_across_A": "The shortest distance between an atom of the substrate and one of the film.", "contact_potential_eV": "The film's work function less the substrate's, on the bare faces that join."}, "search": ["the learned potential PET-MAD, with D3's dispersion, relaxed 48 placings of 3 pairs of endings, and has a work of separation of 2.39 J/m² for this one", "Pd₄S ends, before relaxing and in one cell of its face, in Pd₂, Pd₂ at 1.0 Å, S at 1.9 Å, Pd₂ at 2.8 Å", "LaBi ends, before relaxing and in one cell of its face, in LaBi, LaBi at 3.3 Å"], "other_endings": ["in the same DFT with Pd₄S ending in Pd₂, S at 0.9 Å, Pd₂ at 1.8 Å, Pd₂ at 2.8 Å, which ranks 0.34 J/m² behind: contact potential −1.25 eV and work of separation 2.11 J/m², with a bare work function of 5.04 eV for Pd₄S and Bi–Pd nearest across (its joined cell's furthest atom, of Pd, moved 2.06 Å; less sure, for a rearranged joined cell, a rearranged bare slab and the start of a reaction or of mixing)", "in the same DFT with Pd₄S ending in S, Pd₂ at 0.9 Å, Pd₂ at 1.9 Å, S at 2.8 Å, which ranks 0.86 J/m² behind: contact potential −1.53 eV and work of separation 1.42 J/m², with a bare work function of 5.32 eV for Pd₄S and Bi–S nearest across (its joined cell's furthest atom, of S, moved 0.65 Å)"], "bonding": "shortest distance across 2.54 Å (La–Pd, the film's atom first); contacts within 1.17 times their covalent radii and 0.7 Å of both atoms' shortest: La–Pd 12.3 per nm² at 2.54–3.30 Å, Bi–Pd 12.3 per nm² at 2.64–3.19 Å", "structure": {"cell_A": [[10.271, 0.0, 0.0], [0.0, 10.271, 0.0], [0.0, 0.0, 38.4]], "symbols": "S Pd Pd Pd Pd S Pd Pd Pd Pd S Pd Pd Pd Pd S Pd Pd Pd Pd S Pd Pd Pd Pd S Pd Pd Pd Pd S Pd Pd Pd Pd S Pd Pd Pd Pd S Pd Pd Pd Pd S Pd Pd Pd Pd S Pd Pd Pd Pd S Pd Pd Pd Pd S Pd Pd Pd Pd S Pd Pd Pd Pd S Pd Pd Pd Pd S Pd Pd Pd Pd S Pd Pd Pd Pd S Pd Pd Pd Pd S Pd Pd Pd Pd S Pd Pd Pd Pd La Bi La Bi La Bi La Bi La Bi La Bi La Bi La Bi La Bi La Bi La Bi La Bi La Bi La Bi La Bi La Bi La Bi La Bi La Bi La Bi", "substrate_atoms": 100, "positions_from_the_learned_potential_A": [[2.58, 2.57, 6.65], [3.73, 0.75, 7.48], [1.43, 4.38, 7.47], [1.15, 1.76, 8.31], [4.0, 3.36, 8.31], [0.0, 0.0, 9.35], [1.84, 3.9, 10.18], [3.3, 1.23, 10.18], [4.39, 3.77, 11.2], [0.75, 1.37, 11.2], [2.57, 2.57, 12.07], [3.76, 0.76, 12.95], [1.38, 4.38, 12.95], [1.19, 1.81, 13.99], [3.94, 3.33, 13.99], [10.25, 0.02, 14.83], [1.79, 3.94, 15.75], [3.31, 1.19, 15.71], [4.41, 3.77, 16.82], [0.73, 1.36, 16.73], [2.56, 2.57, 17.6], [3.72, 0.7, 18.5], [1.32, 4.46, 18.57], [1.16, 1.88, 19.43], [3.84, 3.29, 19.53], [2.58, 7.7, 6.65], [3.73, 5.89, 7.48], [1.43, 9.51, 7.47], [1.15, 6.9, 8.31], [4.0, 8.5, 8.31], [0.0, 5.14, 9.35], [1.84, 9.04, 10.18], [3.3, 6.36, 10.18], [4.39, 8.9, 11.2], [0.75, 6.5, 11.2], [2.57, 7.7, 12.07], [3.76, 5.89, 12.95], [1.38, 9.51, 12.95], [1.19, 6.95, 13.99], [3.94, 8.46, 13.99], [0.01, 5.13, 14.84], [1.81, 9.07, 15.72], [3.34, 6.32, 15.75], [4.4, 8.9, 16.73], [0.72, 6.51, 16.81], [2.57, 7.71, 17.6], [3.82, 5.82, 18.59], [1.39, 9.57, 18.52], [1.27, 6.98, 19.52], [3.95, 8.41, 19.46], [7.72, 2.57, 6.65], [8.86, 0.75, 7.48], [6.56, 4.38, 7.47], [6.29, 1.76, 8.31], [9.14, 3.36, 8.31], [5.14, 0.0, 9.35], [6.97, 3.9, 10.18], [8.43, 1.23, 10.18], [9.52, 3.77, 11.2], [5.88, 1.37, 11.2], [7.7, 2.57, 12.07], [8.9, 0.76, 12.95], [6.51, 4.38, 12.95], [6.33, 1.81, 13.99], [9.08, 3.33, 13.99], [5.14, 10.26, 14.83], [6.93, 3.95, 15.76], [8.44, 1.22, 15.75], [9.49, 3.78, 16.89], [5.86, 1.32, 16.7], [7.59, 2.65, 17.61], [8.84, 0.89, 18.54], [6.41, 4.38, 18.79], [6.13, 1.6, 19.4], [8.87, 3.31, 19.81], [7.72, 7.7, 6.65], [8.86, 5.89, 7.48], [6.56, 9.51, 7.47], [6.29, 6.9, 8.31], [9.14, 8.5, 8.31], [5.14, 5.14, 9.35], [6.97, 9.04, 10.18], [8.43, 6.36, 10.18], [9.52, 8.9, 11.2], [5.88, 6.5, 11.2], [7.7, 7.7, 12.07], [8.9, 5.89, 12.95], [6.51, 9.51, 12.95], [6.33, 6.95, 13.99], [9.08, 8.46, 13.99], [5.12, 5.15, 14.85], [6.95, 9.05, 15.73], [8.47, 6.3, 15.75], [9.52, 8.95, 16.7], [5.91, 6.47, 16.88], [7.81, 7.6, 17.58], [8.99, 5.88, 18.77], [6.58, 9.4, 18.49], [6.57, 6.99, 19.79], [9.24, 8.66, 19.38], [7.74, 5.18, 31.62], [4.66, 6.21, 31.75], [8.77, 8.26, 28.44], [7.74, 5.18, 28.4], [7.74, 5.18, 25.09], [8.74, 8.28, 25.13], [8.85, 8.13, 21.89], [7.74, 5.16, 21.56], [9.8, 1.07, 31.62], [6.72, 2.1, 31.75], [0.55, 4.15, 28.44], [9.8, 1.07, 28.4], [9.82, 1.08, 25.06], [0.52, 4.15, 25.02], [0.73, 4.35, 21.37], [9.66, 1.01, 21.34], [3.63, 3.13, 31.62], [0.55, 4.15, 31.75], [4.66, 6.21, 28.44], [3.63, 3.12, 28.4], [3.63, 3.13, 25.22], [4.69, 6.22, 25.0], [4.47, 5.96, 21.38], [3.56, 2.98, 22.15], [5.69, 9.29, 31.62], [2.61, 0.05, 31.75], [6.72, 2.1, 28.44], [5.69, 9.29, 28.4], [5.66, 9.29, 25.08], [6.74, 2.08, 25.13], [6.62, 2.19, 21.88], [5.81, 9.33, 21.25], [1.58, 7.24, 31.62], [8.77, 8.26, 31.75], [2.61, 0.04, 28.44], [1.58, 7.23, 28.4], [1.59, 7.23, 25.21], [2.61, 0.04, 25.03], [2.59, 0.05, 21.31], [1.65, 7.36, 22.13]], "relaxed_positions_A": [[2.58, 2.57, 6.65], [3.73, 0.75, 7.48], [1.43, 4.38, 7.47], [1.15, 1.76, 8.31], [4.0, 3.36, 8.31], [0.0, 0.0, 9.35], [1.84, 3.9, 10.18], [3.3, 1.23, 10.18], [4.39, 3.77, 11.2], [0.75, 1.37, 11.2], [2.57, 2.57, 12.07], [3.76, 0.76, 12.95], [1.38, 4.38, 12.95], [1.19, 1.81, 13.99], [3.94, 3.33, 13.99], [10.27, 0.02, 14.85], [1.8, 3.91, 15.74], [3.32, 1.22, 15.73], [4.42, 3.8, 16.79], [0.73, 1.33, 16.77], [2.57, 2.58, 17.6], [3.74, 0.72, 18.57], [1.33, 4.44, 18.54], [1.23, 1.88, 19.47], [3.86, 3.33, 19.5], [2.58, 7.7, 6.65], [3.73, 5.89, 7.48], [1.43, 9.51, 7.47], [1.15, 6.9, 8.31], [4.0, 8.5, 8.31], [0.0, 5.14, 9.35], [1.84, 9.04, 10.18], [3.3, 6.36, 10.18], [4.39, 8.9, 11.2], [0.75, 6.5, 11.2], [2.57, 7.7, 12.07], [3.76, 5.89, 12.95], [1.38, 9.51, 12.95], [1.19, 6.95, 13.99], [3.94, 8.46, 13.99], [0.01, 5.14, 14.87], [1.82, 9.06, 15.73], [3.33, 6.36, 15.74], [4.4, 8.94, 16.77], [0.72, 6.49, 16.78], [2.56, 7.7, 17.61], [3.8, 5.84, 18.55], [1.39, 9.56, 18.59], [1.26, 6.95, 19.5], [3.9, 8.4, 19.48], [7.72, 2.57, 6.65], [8.86, 0.75, 7.48], [6.56, 4.38, 7.47], [6.29, 1.76, 8.31], [9.14, 3.36, 8.31], [5.14, 0.0, 9.35], [6.97, 3.9, 10.18], [8.43, 1.23, 10.18], [9.52, 3.77, 11.2], [5.88, 1.37, 11.2], [7.7, 2.57, 12.07], [8.9, 0.76, 12.95], [6.51, 4.38, 12.95], [6.33, 1.81, 13.99], [9.08, 3.33, 13.99], [5.13, 10.26, 14.85], [6.97, 3.95, 15.75], [8.44, 1.21, 15.75], [9.52, 3.77, 16.87], [5.85, 1.35, 16.73], [7.63, 2.61, 17.6], [8.86, 0.86, 18.58], [6.46, 4.4, 18.73], [6.13, 1.67, 19.45], [8.92, 3.3, 19.79], [7.72, 7.7, 6.65], [8.86, 5.89, 7.48], [6.56, 9.51, 7.47], [6.29, 6.9, 8.31], [9.14, 8.5, 8.31], [5.14, 5.14, 9.35], [6.97, 9.04, 10.18], [8.43, 6.36, 10.18], [9.52, 8.9, 11.2], [5.88, 6.5, 11.2], [7.7, 7.7, 12.07], [8.9, 5.89, 12.95], [6.51, 9.51, 12.95], [6.33, 6.95, 13.99], [9.08, 8.46, 13.99], [5.13, 5.13, 14.87], [6.96, 9.06, 15.73], [8.44, 6.32, 15.74], [9.54, 8.94, 16.73], [5.88, 6.49, 16.87], [7.77, 7.65, 17.58], [8.95, 5.88, 18.7], [6.57, 9.44, 18.53], [6.53, 7.01, 19.78], [9.26, 8.6, 19.43], [7.74, 5.18, 31.62], [4.66, 6.21, 31.76], [8.76, 8.26, 28.44], [7.74, 5.18, 28.41], [7.74, 5.18, 25.07], [8.74, 8.27, 25.15], [8.78, 8.19, 21.89], [7.73, 5.17, 21.44], [9.79, 1.07, 31.62], [6.71, 2.1, 31.76], [0.55, 4.15, 28.44], [9.79, 1.07, 28.41], [9.82, 1.08, 25.07], [0.52, 4.14, 25.04], [0.72, 4.32, 21.43], [9.7, 1.01, 21.33], [3.63, 3.13, 31.62], [0.55, 4.15, 31.76], [4.66, 6.2, 28.44], [3.63, 3.12, 28.41], [3.61, 3.13, 25.19], [4.68, 6.21, 25.03], [4.47, 6.0, 21.43], [3.6, 2.99, 22.11], [5.68, 9.29, 31.62], [2.6, 0.04, 31.76], [6.71, 2.1, 28.44], [5.68, 9.28, 28.41], [5.65, 9.28, 25.08], [6.73, 2.08, 25.16], [6.68, 2.16, 21.89], [5.75, 9.34, 21.26], [1.57, 7.24, 31.62], [8.77, 8.26, 31.76], [2.6, 0.04, 28.44], [1.57, 7.23, 28.41], [1.59, 7.23, 25.19], [2.6, 0.04, 25.06], [2.59, 0.04, 21.43], [1.6, 7.36, 22.09]], "largest_force_eV_per_A": 0.026}, "notes_on_the_results": {"warnings": ["LaBi has few states at its Fermi level, which its faces, strain or doping can therefore move, and it's calculated without spin–orbit coupling."]}, "run_times": ["structure search with the learned potential PET-MAD and D3 (140 atoms): 387 s on 16 vCPUs (AMD EPYC).", "r²SCAN+rVV10 relaxation of a slab in our DFT code, 7 runs (40 to 140 atoms): 55 to 1,282 s each on 16 vCPUs (Intel Xeon).", "r²SCAN+rVV10 single point of a slab in our DFT code, 6 runs (100 to 140 atoms): 203 to 657 s each on 60 vCPUs (AMD EPYC, Intel Xeon).", "r²SCAN+rVV10 single point of a slab in our DFT code (40 atoms): 366 s on 16 vCPUs (Intel Xeon)."]}